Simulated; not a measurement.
{"formula": "LiBi2IrO6", "space_group": "P2_1/c", "property": "refractive index and optical absorption", "method": {"name": "r²SCAN by independent particles, moved to HSE06's gap, without excitons, local fields, phonons or spin–orbit coupling", "program": "dft", "known_error": "We have no test on magnets, and in our tests on 54 other crystals with direct gaps over 1.2 eV, it missed the refractive index measured below the gap by 3% on average."}, "notes": ["Spin–orbit coupling, which is left out, may change the gap and this spectrum.", "The onsets share the error of HSE06's gap. In our one test on a magnet of a 4d or 5d metal HSE06's gap was about 2 eV wider than the measured one, and in 44 magnetic insulators of 3d metals it missed by 0.7 eV on average.", "The remaining notes are on the crystal's structure and ground state.", "The magnetic orders were compared without spin–orbit coupling, which is strong on Ir, and can change which is lowest.", "r²SCAN can choose the wrong magnetic order, or give one to a crystal that really has none."], "caution": "Some of these results are doubtful; see the notes after them.", "structure": {"cell": {"a": 5.474, "b": 5.923, "c": 9.428, "beta": 124.17}, "sites": [["Li", "2a", 0, 0, 0], ["Bi", "4e", 0.2258, 0.0766, 0.7279], ["Ir", "2d", 0.5, 0, 0.5], ["O", "4e", 0.1545, 0.0456, 0.2574], ["O", "4e", 0.2046, 0.668, 0.0232], ["O", "4e", 0.3812, 0.2354, 0.0622]], "relaxed_in": "r²SCAN", "starting_structure": "a guess, made by putting other elements into another crystal's structure, and relaxing or resizing it with learned potentials"}, "values": {"refractive_index_at_long_wavelengths": 2.99, "electronic_permittivity": 8.95, "refractive_index_at_589_nm": 2.07, "refractive_index_at_589_nm_by_polarisation": {"at 3° from c": 2.41, "along b": 1.89, "nearly perpendicular to the bc plane": 1.89}, "birefringence_at_long_wavelengths": 0.403, "birefringence_at_589_nm": 0.527, "abbe_number": null, "onset_of_direct_absorption_at_1_per_μm_eV": 1.49, "onset_above_band_gap_eV": 0.17, "onset_of_direct_absorption_at_10_per_μm_eV": 1.63, "direct_absorption_at_589_nm_per_μm": 42, "efficiency_of_an_ideal_solar_cell_0.5_μm_thick_by_direct_absorption_percent": 27.5}, "ground_state": {"method": "r²SCAN", "program": "dft", "energy_above_hull_meV_per_atom": 7, "magnetic_order": "antiferromagnetic"}, "notes_on_the_results": {"notes": ["Every transition is moved up by 0.96 eV, which makes the least direct gap 1.46 eV, as in HSE06. The band gap in HSE06 is 1.32 eV, and without phonons nothing is absorbed between the two.", "The transition across r²SCAN's least direct gap is weak: its Kane energy 2|p|²/m is 0.08 eV, as a mean over polarisations. No transition at that point up to 3.0 eV higher has a mean Kane energy of 1 eV.", "Some polarisation reaches 1 per μm at 1.46 eV, and at 1.58 eV all of them do, a spread of 0.12 eV. The first polarisation lies at 13° from c and the last at 53° from a, 84° apart.", "Up to 8 eV, the mean ε₂, smoothed by 0.1 eV, has peaks of 16 at 1.8 eV and 3.3 at 3.8 eV.", "Light of 589 nm lies above the direct gap, so the index there is the real part of a complex one, which we haven't tested and which can change fast with the wavelength. The mean index doesn't rise from 656 nm to 486, where it is 3.40 and 1.75, so it has no Abbe number.", "Sunlight (AM1.5G) offers 35.5 mA/cm² above the band gap of 1.32 eV, of which a film 500 nm thick on a mirror, with no reflection at its front, absorbs 29.3 by direct transitions. With only the radiative loss of a perfect absorber with that gap, a film's efficiency would be 27.5%. That is as uncertain as the absorption near the edge.", "The shift exceeds the gap that it corrects, so the strength of the absorption near the edge is uncertain. Where that absorption is strong, the index is uncertain too, even at long wavelengths. In a magnet one shift for all transitions is crude, and those within an ion's own shell, which colour many such crystals, are missing. With Bi, spin–orbit coupling could lower the edge by anything from almost nothing to about 1.2 eV, and no value from this spectrum is corrected for that. If p, d or f levels of Bi and Ir form a band edge, spin–orbit coupling mixes them, which can brighten a weak or forbidden transition, though not one that parity forbids, and can shrink the spread between polarisations.", "HSE06 can hold up moments and open a false gap in a compound of a 4d or 5d metal that is really a metal, as many ruthenates and molybdates are.", "The remaining notes are on the crystal's structure and ground state.", "The ground state's band edges weren't searched for again with spin–orbit coupling, so its gap with that may be too wide.", "Without a U, the gap in r²SCAN of a compound with moments on an open d shell can be several times too narrow."]}, "run_times": {"this_property": ["HSE06 single point with band energies (40 atoms, 18 k-points, bands at 10 k-points, spin-polarised): 88 s on 32 vCPUs (Intel Xeon).", "r²SCAN single point with independent-particle optics (40 atoms, 80 k-points, 304 bands, k·p interpolation between the k-points, spin-polarised): 6.3 min on 16 vCPUs (Intel Xeon).", "r²SCAN single point with independent-particle optics (40 atoms, 80 k-points, 1 k-point for the optics, 66 empty bands, spin-polarised): 82 s on 16 vCPUs (Intel Xeon).", "Together these used 2.8 vCPU-hours."]}}